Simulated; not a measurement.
{"formula": "Bi2TeS2", "space_group": "R3m", "property": "effective masses", "method": {"name": "r²SCAN+rVV10 without spin–orbit coupling or phonons, as the bare bands' conductivity masses, averaged over each edge's carriers at 300 K", "program": "The DFT code and BoltzTraP2 26.3.1", "known_error": "In our tests on two lead chalcogenides, of whose gaps spin–orbit coupling takes much, masses without it were about four times the measured ones or more."}, "notes": ["A carrier's mass is the harmonic mean over directions.", "The distance to the next band is the least at one k-point, among the states within 0.1 eV of the edge.", "The remaining notes are on the crystal's structure and ground state.", "The ground state's two gaps alone don't show whether spin–orbit coupling has inverted the bands.", "Without spin–orbit coupling, the gap in r²SCAN+rVV10 of a compound of Pb, Bi or Po can be far wider than the real one, as it is in PbTe and Bi₂Te₃.", "With spin–orbit coupling a gap in r²SCAN+rVV10 is usually too narrow, unless the bands are inverted, so it needn't be nearer the real one than the gap without."], "caution": "Some of these results are doubtful; see the notes after them.", "values": {"electron_mass_mₑ": 0.31, "electron_masses_by_direction_mₑ": {"in the ab plane": 0.24, "along c": 0.82}, "electron_density_of_states_mass_mₑ": 0.32, "effective_density_of_conduction_states_at_300_K_per_cm3": 4.5e+18, "conduction_bottom_at": "Γ", "distance_to_the_next_conduction_band_eV": 0.88, "hole_mass_mₑ": 0.72, "hole_masses_by_direction_mₑ": {"in the ab plane": 0.61, "along c": 1.1}, "hole_density_of_states_mass_mₑ": 1.2, "effective_density_of_valence_states_at_300_K_per_cm3": 3.4e+19, "valence_top_at": "Γ", "distance_to_the_next_valence_band_eV": 0.37}, "structure": {"cell": {"a": 4.135, "c": 29.172}, "sites": [["Bi", "3a", 0, 0, 0], ["Bi", "3a", 0, 0, 0.2097], ["Te", "3a", 0, 0, 0.3957], ["S", "3a", 0, 0, 0.6035], ["S", "3a", 0, 0, 0.829]], "relaxed_in": "r²SCAN+rVV10", "starting_structure": "a calculated one, made by putting other elements into a structure from the Materials Project or the Crystallography Open Database and relaxing it with the learned potential PET-OMat"}, "ground_state": {"method": "r²SCAN+rVV10", "program": "dft", "energy_above_hull_meV_per_atom": 21, "magnetic_order": "none"}, "notes_on_the_results": {"notes": ["Spin–orbit coupling, which is left out, takes much of HSE06's gap, so the real masses may be far from these, and even several times lighter.", "Spin–orbit coupling may invert these bands, which would make these masses false."]}, "run_times": {"this_property": ["r²SCAN+rVV10 single point with band energies, 2 runs (5 atoms, 200 k-points): 10 s (bands at 49 k-points) and 13 s (bands at 122 k-points) on 4 vCPUs (AMD EPYC).", "r²SCAN+rVV10 single point with band energies, 4 runs (5 atoms, 200 k-points): from 6 s (bands at 219 k-points) to 13 s (bands at 320 k-points) on 16 vCPUs (AMD EPYC), summing to 35 s.", "BoltzTraP2, band interpolation and Boltzmann transport (5 atoms, 4 bands, 623 irreducible k-points): 29 s on 4 vCPUs (AMD EPYC).", "Together these used 13 vCPU-minutes."]}}